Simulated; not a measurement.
{"series": "Wurtzites with 6 Mg on cation sites and 2 anion vacancies, in a cell of 48 formula units, stress-free", "what_changes": "the host", "about": "These values are gathered from the members' own records, and the series may have further members that aren't given here. A pair of members is compared in the methods that have both. The methods disagree on it if two put it in opposite orders, each by more than any stated margin, and it's otherwise too close to tell if one is within that margin. Signs are counted likewise. A percentage is null where the mean size is within the margin. Agreement between methods doesn't show that they're right.", "quantities": [{"quantity": "the rock salt phase's energy over the wurtzite phase's, in meV per formula unit", "methods_and_checks": ["DFT, from structures that the learned potential PET-MAD proposed. Each semilocal functional has its own relaxations, and any other method is a single point on those of r²SCAN+rVV10. Rock salt's cations are always quasi-random. The nearest checks against measurements follow, for r²SCAN+rVV10. The dopant's share past which rock salt is lower than wurtzite, against where it first appears in films: 33% off on 4 values (mark 25%). This missed our marks. It's 49% against 35 to 40% in AlScN, 37% against 58% in ZnMgO, and 19% against 30% in AlCrN."], "members": [{"member": "AlN", "r²SCAN+rVV10": 195.3, "r²SCAN": 234.7, "PBEsol": 123.8, "LDA": 106.4, "HSE06": 196.8}, {"member": "GaN", "r²SCAN+rVV10": 598.7, "r²SCAN": 649.4, "PBEsol": 576.4, "LDA": 585.5, "HSE06": 662.8}, {"member": "Al0.75Sc0.25N", "r²SCAN+rVV10": 47.2, "r²SCAN": 89.5, "PBEsol": -17.2, "LDA": -41.6, "HSE06": 58.4}, {"member": "Al0.67Sc0.33N", "r²SCAN+rVV10": 3.4, "r²SCAN": 43.6, "PBEsol": -48.8, "LDA": -71.5, "HSE06": 17.8}], "agreement": {"margin": 2.0, "all methods": {"on_each_member's_sign": {"agree": 2, "disagree": 2}, "on_each_pair's_order": {"agree": 6, "disagree": 0}}, "r²SCAN against r²SCAN+rVV10": {"on_each_member's_sign": {"agree": 4, "disagree": 0}, "on_each_pair's_order": {"agree": 6, "disagree": 0}, "mean_difference": 43.1, "mean_absolute_difference_as_percent_of_the_mean_size": 20.4, "mean_absolute_difference_in_changes_between_members_as_percent_of_their_mean_size": 1.9}, "PBEsol against r²SCAN+rVV10": {"on_each_member's_sign": {"agree": 2, "disagree": 2}, "on_each_pair's_order": {"agree": 6, "disagree": 0}, "mean_difference": -52.6, "mean_absolute_difference_as_percent_of_the_mean_size": 24.9, "mean_absolute_difference_in_changes_between_members_as_percent_of_their_mean_size": 8.3}, "LDA against r²SCAN+rVV10": {"on_each_member's_sign": {"agree": 2, "disagree": 2}, "on_each_pair's_order": {"agree": 6, "disagree": 0}, "mean_difference": -66.5, "mean_absolute_difference_as_percent_of_the_mean_size": 31.5, "mean_absolute_difference_in_changes_between_members_as_percent_of_their_mean_size": 12.5}, "HSE06 against r²SCAN+rVV10": {"on_each_member's_sign": {"agree": 4, "disagree": 0}, "on_each_pair's_order": {"agree": 6, "disagree": 0}, "mean_difference": 22.8, "mean_absolute_difference_as_percent_of_the_mean_size": 10.8, "mean_absolute_difference_in_changes_between_members_as_percent_of_their_mean_size": 9.9}}}, {"quantity": "the wurtzite phase's gap, in eV", "methods_and_checks": ["DFT, from structures that the learned potential PET-MAD proposed. Each semilocal functional has its own relaxations, and any other method is a single point on those of r²SCAN+rVV10. The gap counts a defect's level. The nearest checks against measurements follow. The HSE06 gap, against AlScN, AlBN, AlYN and ZnMgO films: 12% off on 13 values (mark 10%); the changes are 39% off; 7 of 8 go the right way. This missed our marks."], "members": [{"member": "AlN", "r²SCAN+rVV10": 1.2, "r²SCAN": 1.28, "PBEsol": 0.85, "LDA": 0.91, "HSE06": 1.85}, {"member": "GaN", "r²SCAN+rVV10": 0.74, "r²SCAN": 0.83, "PBEsol": 0.46, "LDA": 0.49, "HSE06": 1.43}, {"member": "Al0.75Sc0.25N", "r²SCAN+rVV10": 1.7, "r²SCAN": 1.78, "PBEsol": 1.35, "LDA": 1.37, "HSE06": 2.37}, {"member": "Al0.67Sc0.33N", "r²SCAN+rVV10": 1.63, "r²SCAN": 1.75, "PBEsol": 1.28, "LDA": 1.27, "HSE06": 2.31}], "agreement": {"margin": 0.03, "all methods": {"on_each_member's_sign": {"agree": 4, "disagree": 0}, "on_each_pair's_order": {"agree": 5, "disagree": 0, "too_close_to_tell": 1}}, "r²SCAN against r²SCAN+rVV10": {"on_each_member's_sign": {"agree": 4, "disagree": 0}, "on_each_pair's_order": {"agree": 5, "disagree": 0, "too_close_to_tell": 1}, "mean_difference": 0.0925, "mean_absolute_difference_as_percent_of_the_mean_size": 7.0, "mean_absolute_difference_in_changes_between_members_as_percent_of_their_mean_size": 3.9}, "PBEsol against r²SCAN+rVV10": {"on_each_member's_sign": {"agree": 4, "disagree": 0}, "on_each_pair's_order": {"agree": 6, "disagree": 0}, "mean_difference": -0.332, "mean_absolute_difference_as_percent_of_the_mean_size": 25.2, "mean_absolute_difference_in_changes_between_members_as_percent_of_their_mean_size": 6.3}, "LDA against r²SCAN+rVV10": {"on_each_member's_sign": {"agree": 4, "disagree": 0}, "on_each_pair's_order": {"agree": 6, "disagree": 0}, "mean_difference": -0.307, "mean_absolute_difference_as_percent_of_the_mean_size": 23.3, "mean_absolute_difference_in_changes_between_members_as_percent_of_their_mean_size": 11.2}, "HSE06 against r²SCAN+rVV10": {"on_each_member's_sign": {"agree": 4, "disagree": 0}, "on_each_pair's_order": {"agree": 6, "disagree": 0}, "mean_difference": 0.673, "mean_absolute_difference_as_percent_of_the_mean_size": 51.0, "mean_absolute_difference_in_changes_between_members_as_percent_of_their_mean_size": 3.9}}}, {"quantity": "the barrier to uniform reversal by the layered hexagonal structure, in meV per formula unit", "methods_and_checks": ["DFT, from structures that the learned potential PET-MAD proposed. Each semilocal functional has its own relaxations, and any other method is a single point on those of r²SCAN+rVV10. A barrier is its top over the starting state, so it leaves out the larger climb from any lower structure on the way. Barriers have no measured values. The nearest checks against measurements follow, for r²SCAN+rVV10. The steepest slope of a uniform reversal's energy against its polarisation, in stress-free cells, against alloy films' coercive fields: 4.0 times as large on 9 values (mark 50%). This missed our marks. In clamped AlScN it's 6 times. Films switch by nuclei and moving walls. That slope's relative changes, against those of coercive fields: the changes are 39% off; 12 of 14 go the right way. This met our marks."], "members": [{"member": "AlN", "r²SCAN+rVV10": 146.8, "r²SCAN": 155.4, "PBEsol": 125.0, "LDA": 122.6, "HSE06": 148.8}, {"member": "GaN", "r²SCAN+rVV10": 355.6, "r²SCAN": 364.8, "PBEsol": 341.3, "LDA": 353.4, "HSE06": 364.1}, {"member": "Al0.75Sc0.25N", "note": "Its own record lists a doubt. In LDA, the reversed state of the route by the layered hexagonal structure flattened into the non-polar layered structure.", "r²SCAN+rVV10": 62.0, "r²SCAN": 70.4, "PBEsol": 40.7, "HSE06": 63.9}, {"member": "Al0.67Sc0.33N", "note": "Its own record lists a doubt. In PBEsol, the reversed state of the route by the layered hexagonal structure had 1 of its 24 columns turn back. In LDA, the reversed state of the route by the layered hexagonal structure had 1 of its 24 columns turn back. The free path reaches the same state as the route by the layered hexagonal structure over a lower top whose rows are also in step, so that band's barrier may be only an upper bound. The rest of the free path needn't be uniform, though.", "r²SCAN": 29.2, "HSE06": 24.0}]}, {"quantity": "the barrier on the lowest free path found, in meV per formula unit", "methods_and_checks": ["DFT, from structures that the learned potential PET-MAD proposed. Each semilocal functional has its own relaxations, and any other method is a single point on those of r²SCAN+rVV10. A barrier is its top over the starting state, so it leaves out the larger climb from any lower structure on the way. On a free path the rows of atoms needn't reverse in step, so its barrier depends on the cell's size. The main method is r²SCAN+rVV10. The other methods have only the saddle that is highest in the main one. Barriers have no measured values. The nearest checks against measurements follow, for r²SCAN+rVV10. The steepest slope of a uniform reversal's energy against its polarisation, in stress-free cells, against alloy films' coercive fields: 4.0 times as large on 9 values (mark 50%). This missed our marks. In clamped AlScN it's 6 times. Films switch by nuclei and moving walls. That slope's relative changes, against those of coercive fields: the changes are 39% off; 12 of 14 go the right way. This met our marks."], "members": [{"member": "AlN", "r²SCAN+rVV10": 72.0, "r²SCAN": 69.6, "PBEsol": 70.5, "LDA": 73.1, "HSE06": 70.3}, {"member": "GaN", "r²SCAN+rVV10": 93.9, "r²SCAN": 88.5, "PBEsol": 88.7, "LDA": 95.5, "HSE06": 85.9}, {"member": "Al0.75Sc0.25N", "r²SCAN+rVV10": 34.0, "r²SCAN": 43.1, "PBEsol": 16.9, "LDA": 10.8, "HSE06": 36.7}, {"member": "Al0.67Sc0.33N", "note": "Its rows are in step at its top. Its own record lists a doubt. In PBEsol and LDA no saddle was found near the free path's top, so it has no value there.", "r²SCAN+rVV10": 15.0, "r²SCAN": 16.2, "HSE06": 15.0}], "agreement": {"margin": 2.0, "all methods": {"on_each_member's_sign": {"agree": 4, "disagree": 0}, "on_each_pair's_order": {"agree": 6, "disagree": 0}}, "r²SCAN against r²SCAN+rVV10": {"on_each_member's_sign": {"agree": 4, "disagree": 0}, "on_each_pair's_order": {"agree": 6, "disagree": 0}, "mean_difference": 0.625, "mean_absolute_difference_as_percent_of_the_mean_size": 8.4, "mean_absolute_difference_in_changes_between_members_as_percent_of_their_mean_size": 17.1}, "HSE06 against r²SCAN+rVV10": {"on_each_member's_sign": {"agree": 4, "disagree": 0}, "on_each_pair's_order": {"agree": 6, "disagree": 0}, "mean_difference": -1.75, "mean_absolute_difference_as_percent_of_the_mean_size": 5.8, "mean_absolute_difference_in_changes_between_members_as_percent_of_their_mean_size": 12.3}, "PBEsol against r²SCAN+rVV10": {"on_each_member's_sign": {"agree": 3, "disagree": 0}, "on_each_pair's_order": {"agree": 3, "disagree": 0}, "mean_difference": -7.93, "mean_absolute_difference_as_percent_of_the_mean_size": 11.9, "mean_absolute_difference_in_changes_between_members_as_percent_of_their_mean_size": 26.0}, "LDA against r²SCAN+rVV10": {"on_each_member's_sign": {"agree": 3, "disagree": 0}, "on_each_pair's_order": {"agree": 3, "disagree": 0}, "mean_difference": -6.83, "mean_absolute_difference_as_percent_of_the_mean_size": 13.0, "mean_absolute_difference_in_changes_between_members_as_percent_of_their_mean_size": 41.4}}}, {"quantity": "the polarisation that reverses by the layered hexagonal structure, in μC/cm²", "methods_and_checks": ["DFT, from structures that the learned potential PET-MAD proposed. Each semilocal functional has its own relaxations, and any other method is a single point on those of r²SCAN+rVV10. The nearest checks against measurements follow, for r²SCAN+rVV10. The polarisation, against the remanent one of AlScN, AlBN, AlYN, AlGdN, GaScN and ZnMgO films: 7% off on 15 values (mark 10%); the changes are 37% off; 6 of 6 go the right way. This met our marks."], "members": [{"member": "AlN", "r²SCAN+rVV10": 120.4, "r²SCAN": 120.4}, {"member": "GaN", "r²SCAN+rVV10": 122.9, "r²SCAN": 122.3}, {"member": "Al0.75Sc0.25N", "note": "Its own record lists a doubt. In LDA, the reversed state of the route by the layered hexagonal structure flattened into the non-polar layered structure.", "r²SCAN+rVV10": 99.2, "r²SCAN": 100.6, "PBEsol": 96.4}, {"member": "Al0.67Sc0.33N", "note": "Its own record lists a doubt. In PBEsol, the reversed state of the route by the layered hexagonal structure had 1 of its 24 columns turn back. In LDA, the reversed state of the route by the layered hexagonal structure had 1 of its 24 columns turn back.", "r²SCAN+rVV10": 80.8, "r²SCAN": 83.6}], "agreement": {"margin": 0.3, "all methods": {"on_each_member's_sign": {"agree": 4, "disagree": 0}, "on_each_pair's_order": {"agree": 6, "disagree": 0}}, "r²SCAN against r²SCAN+rVV10": {"on_each_member's_sign": {"agree": 4, "disagree": 0}, "on_each_pair's_order": {"agree": 6, "disagree": 0}, "mean_difference": 0.9, "mean_absolute_difference_as_percent_of_the_mean_size": 1.1, "mean_absolute_difference_in_changes_between_members_as_percent_of_their_mean_size": 7.9}}}]}